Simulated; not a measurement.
{"material": "amorphous Si₅₂B₃₆P₁₂ oxide", "family": "silicate glasses and oxynitrides", "design": {"base": "Si", "second": "P", "second_percent": 12, "third": "B", "third_percent": 36, "fourth": null, "fourth_percent": 0, "nitrogen": 0}, "nominal_atomic_percent": {"B": 12.5, "O": 65.28, "P": 4.17, "Si": 18.06}, "method": "One cell of this glass, which learned potentials quenched from the melt and DFT then relaxed. One cell's values scatter about the glass's. Springs kept the hot anions from pairing. So fast a quench leaves more disorder than a real glass has, and the composition may really crystallise or unmix. VASP then calculated the cells in r²SCAN+rVV10 at one k-point, without spin. A cell counts as relaxed if no force is over 0.15 eV/Å. A learned potential proposes how the ions follow a strain or a field, and directions in which it slides are pinned. That can leave one cell's modulus a fifth too high. The moduli are Voigt's averages, an upper bound. Neighbours are counted within 1.32 times the cation's usual distance to its three nearest anions, and their means are over the cations. The mean bond length averages each kind of bond's median. The formation energy is from the elements' crystals and molecules, whose runs had their own cutoff and k-meshes, with no correction. The electrons' responses are plain r²SCAN's. The spectrum is of independent electrons on a finer mesh, with the empty bands raised by HSE06's shift. Tauc's line is fitted where α is 30,000 to 200,000 per cm, and no gap is given where it ends well below the cells' lowest transitions. The index is at 633 nm, from ε∞ in a finite field, with that spectrum's dispersion.", "check_against_measurements": {"summary": "Against measurements on dense films and bulk glasses of oxides and oxynitrides, this method's mean error, and its root-mean-square error in a change, were: density 1% low and 5% (45 cases); Young's modulus 18% low and 21% (29 cases); index 1% high and 3% (34 cases); dielectric constant κ 3% low and 37% (76 cases); Tauc gap 13% low and 23% (31 cases, and 1 with no value). Over amorphous materials of all sorts, they were 1% high and 2% for 50 bond lengths, and 1% high and 13% for 53 coordination numbers. No formation energy or thermal conductivity was compared.", "properties": {"density": {"bar": "met", "least_change_taken_as_resolved": "12%"}, "Young's modulus": {"bar": "missed, with an error in a change of 21% (23% among films), against a bar of 11% and 64% for predicting no change", "least_change_taken_as_resolved": "26%"}, "refractive index": {"bar": "missed, with an error in a change of 4.1% among films, against a bar of 3.5% and 19% for predicting no change", "least_change_taken_as_resolved": "7%"}, "dielectric constant κ": {"bar": "missed, with an error in a change of 37% (45% among films), against a bar of 15% and 90% for predicting no change", "least_change_taken_as_resolved": "57%"}, "Tauc gap": {"bar": "missed, with an error in a change of 23%, against a bar of 9% and 39% for predicting no change", "least_change_taken_as_resolved": "26%"}, "mean bond length": {"bar": "missed, with an error in a change of 2.7% among films, against a bar of 2% and 22% for predicting no change", "least_change_taken_as_resolved": "4%"}, "mean coordination number": {"bar": "missed, with an error in a change of 13% (15% among films), against a bar of 10% and 69% for predicting no change", "least_change_taken_as_resolved": "17%"}}}, "atoms_in_the_cell": {"B": 12, "O": 64, "P": 4, "Si": 18}, "density_g_per_cm3": 2.249, "youngs_modulus_gpa": 46.308, "mean_coordination": 3.676, "mean_bond_length_angstrom": 1.536, "formation_energy_ev_per_atom": -2.727, "bulk_modulus_gpa": 31.056, "shear_modulus_gpa": 18.501, "failures": [], "structure_from_the_learned_potential": {"cubic_cell_side_angstrom": 10.977, "positions_angstrom": {"B": [[2.266, 2.26, 7.511], [5.549, 4.397, 9.447], [9.684, 4.658, 6.389], [1.76, 10.596, 3.259], [6.293, 0.302, 5.576], [3.083, 9.154, 9.705], [9.41, 5.324, 4.186], [1.708, 3.917, 1.833], [7.862, 9.642, 9.063], [2.91, 0.536, 9.196], [10.898, 6.338, 7.593], [5.377, 5.879, 0.45]], "O": [[4.938, 4.927, 10.548], [5.973, 6.878, 8.676], [2.725, 9.927, 4.065], [6.799, 10.624, 2.424], [6.014, 1.499, 5.008], [8.884, 3.692, 1.196], [2.184, 9.24, 10.737], [3.389, 10.253, 8.945], [7.371, 0.152, 6.388], [2.64, 3.516, 7.098], [5.459, 3.471, 3.5], [2.777, 7.591, 2.634], [8.983, 9.879, 1.41], [5.187, 10.865, 0.386], [9.092, 1.26, 0.435], [10.896, 7.689, 7.338], [3.71, 5.404, 3.828], [7.235, 8.804, 9.924], [9.96, 0.835, 2.705], [2.162, 5.188, 1.706], [8.556, 6.586, 9.564], [4.716, 8.436, 7.083], [6.508, 6.623, 0.247], [7.496, 10.947, 9.0], [8.927, 4.299, 7.469], [4.683, 9.421, 2.368], [0.456, 3.648, 1.358], [1.432, 0.98, 3.787], [7.422, 8.054, 2.91], [4.804, 0.987, 2.643], [5.491, 10.224, 5.294], [7.232, 2.321, 7.874], [4.449, 8.002, 4.535], [0.484, 9.86, 3.334], [4.656, 6.154, 1.55], [0.078, 10.831, 0.511], [1.041, 1.722, 7.153], [6.904, 4.511, 9.273], [10.589, 8.223, 9.871], [1.176, 3.372, 4.529], [10.945, 5.847, 8.875], [10.748, 5.498, 6.538], [4.91, 4.463, 5.916], [6.363, 5.817, 4.048], [8.839, 6.531, 4.512], [8.909, 3.051, 9.8], [10.532, 0.222, 5.521], [3.117, 1.509, 8.267], [2.446, 2.889, 2.4], [9.511, 1.142, 7.683], [2.254, 10.758, 1.905], [8.86, 9.211, 8.201], [3.456, 2.146, 4.545], [4.804, 3.811, 8.486], [8.857, 9.937, 4.01], [9.971, 5.186, 2.963], [10.278, 5.929, 0.47], [3.611, 7.931, 9.407], [6.858, 2.46, 0.323], [9.352, 4.313, 5.109], [6.852, 7.944, 5.519], [3.678, 6.005, 7.618], [2.203, 0.827, 10.344], [0.3, 10.212, 7.949]], "P": [[2.039, 2.394, 3.877], [8.29, 2.655, 0.209], [5.323, 10.733, 1.826], [9.811, 0.214, 1.305]], "Si": [[10.112, 6.652, 10.016], [10.18, 4.664, 1.477], [7.979, 3.584, 8.526], [7.918, 0.874, 7.717], [4.952, 1.998, 3.901], [1.749, 10.656, 0.422], [3.309, 6.079, 2.42], [10.439, 8.871, 8.357], [5.122, 4.82, 4.347], [7.353, 7.075, 4.243], [3.59, 8.77, 3.399], [7.968, 9.548, 2.72], [7.079, 7.188, 9.827], [5.398, 8.654, 5.658], [3.976, 4.434, 7.251], [4.477, 7.297, 8.194], [10.301, 10.707, 4.02], [10.888, 0.579, 7.061]]}}, "structure_relaxed_by_dft": {"cubic_cell_side_angstrom": 10.959, "positions_angstrom": {"B": [[2.248, 2.281, 7.488], [5.532, 4.39, 9.455], [9.677, 4.639, 6.386], [1.746, 10.587, 3.28], [6.298, 0.297, 5.555], [3.09, 9.149, 9.696], [9.419, 5.281, 4.174], [1.712, 3.886, 1.811], [7.851, 9.638, 9.068], [2.909, 0.551, 9.18], [10.896, 6.333, 7.574], [5.373, 5.873, 0.476]], "O": [[4.931, 4.91, 10.567], [5.972, 6.868, 8.672], [2.72, 9.91, 4.073], [6.768, 10.58, 2.364], [6.027, 1.494, 4.975], [8.869, 3.677, 1.187], [2.184, 9.234, 10.73], [3.392, 10.249, 8.932], [7.349, 0.144, 6.4], [2.631, 3.535, 7.072], [5.445, 3.463, 3.465], [2.742, 7.57, 2.642], [8.979, 9.856, 1.404], [5.122, 10.825, 0.367], [9.063, 1.256, 0.447], [10.874, 7.688, 7.319], [3.698, 5.384, 3.832], [7.233, 8.792, 9.93], [9.939, 0.836, 2.701], [2.166, 5.159, 1.701], [8.557, 6.574, 9.549], [4.74, 8.444, 7.075], [6.509, 6.612, 0.261], [7.488, 10.947, 9.015], [8.912, 4.302, 7.469], [4.652, 9.395, 2.36], [0.464, 3.616, 1.317], [1.424, 0.988, 3.816], [7.418, 8.02, 2.888], [4.796, 0.967, 2.628], [5.511, 10.197, 5.243], [7.194, 2.328, 7.858], [4.447, 7.979, 4.527], [0.468, 9.848, 3.362], [4.65, 6.167, 1.572], [0.073, 10.827, 0.508], [1.02, 1.752, 7.13], [6.889, 4.506, 9.272], [10.581, 8.225, 9.855], [1.206, 3.39, 4.513], [0.001, 5.847, 8.862], [10.742, 5.483, 6.524], [4.923, 4.439, 5.904], [6.357, 5.798, 4.033], [8.839, 6.492, 4.487], [8.882, 3.027, 9.784], [10.477, 0.244, 5.521], [3.09, 1.526, 8.249], [2.443, 2.856, 2.394], [9.482, 1.166, 7.685], [2.229, 10.76, 1.921], [8.844, 9.212, 8.194], [3.462, 2.132, 4.534], [4.78, 3.829, 8.482], [8.807, 9.935, 3.994], [9.991, 5.14, 2.957], [10.271, 5.913, 0.467], [3.617, 7.923, 9.398], [6.838, 2.455, 0.33], [9.346, 4.277, 5.107], [6.859, 7.922, 5.501], [3.687, 6.017, 7.581], [2.202, 0.838, 10.335], [0.294, 10.22, 7.938]], "P": [[2.048, 2.389, 3.873], [8.267, 2.644, 0.209], [5.285, 10.695, 1.802], [9.792, 0.215, 1.301]], "Si": [[10.116, 6.648, 10.0], [10.174, 4.64, 1.462], [7.957, 3.582, 8.512], [7.891, 0.884, 7.719], [4.954, 1.988, 3.875], [1.744, 10.65, 0.431], [3.294, 6.064, 2.425], [10.423, 8.871, 8.338], [5.117, 4.803, 4.334], [7.357, 7.047, 4.227], [3.569, 8.742, 3.403], [7.942, 9.521, 2.694], [7.081, 7.174, 9.822], [5.406, 8.636, 5.639], [3.972, 4.441, 7.231], [4.483, 7.302, 8.18], [10.255, 10.7, 4.025], [10.858, 0.604, 7.057]]}}, "run_times": ["melt and quench on the learned potential PET-MAD-S 1.6 (with VASP's single points, to correct its pressure), 6 runs (98 to 104 atoms): 3,946 to 10,470 s each on 4 vCPUs (AMD EPYC, Intel Xeon).", "r²SCAN+rVV10 relaxation in VASP, 6 runs (98 to 104 atoms): 273 to 914 s each on 16 vCPUs (AMD EPYC, Intel Xeon).", "r²SCAN response to a field in VASP, 4 runs (98 to 104 atoms): 724 to 1,487 s each on 16 vCPUs (AMD EPYC, Intel Xeon).", "r²SCAN+rVV10 force constants in VASP, 4 runs (98 to 104 atoms): 403 to 1,059 s each on 16 vCPUs (AMD EPYC, Intel Xeon).", "r²SCAN+rVV10 elastic constants in VASP, 6 runs (98 to 104 atoms): 632 to 1,538 s each on 16 vCPUs (AMD EPYC).", "HSE06 levels in VASP, 4 runs (98 to 104 atoms): 99 to 152 s each on 16 vCPUs (AMD EPYC, Intel Xeon).", "r²SCAN optical spectrum in VASP, 4 runs (98 to 104 atoms): 351 to 702 s each on 16 vCPUs (AMD EPYC, Intel Xeon).", "r²SCAN response to a field in VASP (again, by damped steps, as the Born charges had missed their sum rule), 2 runs (98 atoms): 2,031 to 2,431 s each on 16 vCPUs (AMD EPYC)."]}